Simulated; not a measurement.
{"property": "hyperfine couplings of a paramagnetic defect, as ESR and ENDOR would see them", "host": "wurtzite AlN", "formula": "AlN", "defect": "Hf on a site of Al next to S on a site of N", "symbol": "Hf_Al–S_N", "charge": 0, "spin_S": "1", "method": "Every coupling is calculated by DFT, and not measured, in the plane-wave PAW program VASP 6.6.1 (a patched build), with the tensors as in Szász, Hornos, Marsman and Gali (Phys. Rev. B 88, 075202). Each is under its method's name: the screened hybrid HSE06; DD-PBE0, an unscreened hybrid with a share of 1/ε∞ = 0.236 of exact exchange (with ε∞ from r²SCAN in our DFT code); the meta-GGA r²SCAN; or the GGA PBEsol. With less exact exchange a trapped carrier tends to spread further. The cell has 160 sites, on r²SCAN's lattice from our DFT code, with the Γ point alone, a cutoff of 400 eV and the PAW files Al_GW, Hf_sv, N and S_GW. The starting structure and the spin came from an earlier search over sites, shapes and spins, in r²SCAN and HSE06 in our DFT code. HSE06 relaxed it at that spin, aiming at forces under 0.05 eV/Å. Each method was then made self-consistent at that one structure and spin, from HSE06's orbitals. To show the one k-point's error, which is probably smaller in the hybrids, PBEsol was also run on a 2×2×2 Monkhorst–Pack mesh. The contact term includes VASP's perturbative term for the core's polarisation at N, which VASP finds with a GGA's potential in every method. It leaves out the frozen core's polarisation at Al, Hf and S. No quadrupole coupling is given for Hf, as the field gradient there depends too much on the PAW file or on spin–orbit coupling. No zero-field splitting is given, since this method can't give one for spins on heavier atoms or on separate anions. The calculation is scalar-relativistic, with no spin–orbit coupling, and so has no g shift and no orbital term. It has no vibrations either. Nuclear spins, moments and abundances are from EasySpin's table, after Stone (IAEA INDC(NDS)-0658 and 0650).", "lab_check": "Couplings of a host's own d metal, or of a guest like it, with spin in its d shell are hardly checked, and may be as poor as those of other transition metals. For transition-metal guests' own nuclei, the method missed its check against 28 measured couplings: HSE06's median error in a coupling's size was 39%, with 8 within 30%. DD-PBE0's was 39%, r²SCAN's 51% and PBEsol's 48%. Even the 16 d³ and d⁵ ions of V to Fe, which have little orbital moment, were all too small in size in HSE06, by 30 to 57%. The 5 d⁷ and d⁸ ions of Co, Ni and Cu, whose orbital term is left out, were all too large, by 15 to 216%. For nuclei other than transition-metal guests' own, the method passed its check against 73 measured couplings of 45 centres: HSE06's median error in a coupling's size was 7%, with 65 within 30%. DD-PBE0's was 7%, r²SCAN's 10% and PBEsol's 19%. HSE06's median error in 16 measured quadrupole couplings' sizes was 8%, and 58 of 71 centres had the point group of their source's model. Signs weren't checked, and many of the measured values were read from abstracts or from others' tables. Another 8 measured centres have no finished calculation.", "known_error": "In tests in HSE06 on a few centres, the largest coupling of the atom with the most spin changed by up to 7% in a cell twice as large (5 centres, in SiC, AlN, Si₃N₄ and HfO₂), by up to 3% with a higher cutoff and finer grids (9 centres), and by under 1% when relaxed further (10). In the first two of those tests, weaker couplings changed by up to 11% and 6%. All of those were at the Γ point. For five more centres in smaller cells of InGaZnO₄, In₂O₃ and ZnO, three of them at a mean-value point, the higher cutoff and finer grids changed none by over 4%. In narrower gaps the spin reaches further, and the errors are larger: for Se⁺ in Si, in PBEsol, 512 sites on a mesh changed the nearest Si's coupling by about 20%, and a weaker one by over a factor of two. Each PAW file was tested on a few small radicals or free ions, against all-electron X2C in PySCF in the same functional, with the coupling's operator by our own code. Each isotope below has VASP's error in a for the worst test with s-like spin, and for the worst with pure p or d spin, whose a comes from polarisation alone, where there was such a test. Those errors are percentages of the all-electron HSE06 value, and a positive one lies on the side away from zero. With p or d spin, much of r²SCAN's and PBEsol's difference from HSE06 in a is this error in the core's treatment, so b and the atoms' spins compare the functionals more fairly. The field gradients weren't tested in that way. Quadrupole couplings of B, Zn, Ga, Ge and In may be somewhat off. Searching 61 defects again, with three times the random moves, found a lower state at 7 of their 183 stable charges (4%).", "definitions": "Couplings are for H = S·A·I, with the state's whole spin S, and include the sign of the isotope's magnetic moment. The isotropic part a is the contact term. The axial part b is half of the dipolar principal value of largest size, so an axial tensor has a + 2b along its axis and a − b across it. At g = 2, 28.0 MHz splits a line by 1 mT. Vzz is the electric field gradient's principal value of largest size, and η is |Vxx − Vyy|/|Vzz|. In the methods other than HSE06, b and Vzz are from the principal values whose axes lie nearest to HSE06's. An atom's spin is the net spin, in electrons, of all the space that is nearer to it than to any other atom, so a vacancy's is shared among its neighbours. The parts by angular momentum are those within its PAW sphere, which misses much of a diffuse orbital and can take in some of a neighbour's. Places are in Å from the defect's middle. They and the axes are in the Cartesian frame of the primitive cell below. A small v is a vacancy.", "notes": ["Another state, with S = 0, was relaxed too, and in HSE06 lies 0.24 eV above this one.", "Spin lies in the d shell of Hf. Except in high-spin d⁵ and octahedral d³, the missing orbital term can change its couplings by up to a factor of three, or even their sign.", "The quadrupole coupling of Al may be somewhat too small, through its PAW file."], "structure_in_HSE06": {"in_words": "One S lies on a 4-fold site of N, with 3 Al at 2.19 Å and 1 Hf at 2.40 Å. One Hf lies 0.56 Å from a 4-fold site of Al, with 4 N at 2.10 to 2.45 Å and 1 S at 2.40 Å. Those two atoms are 2.40 Å apart.", "atoms_as_element_x_y_z_spin": ["S 0.00 0.00 1.20 0.18", "Hf 0.00 0.00 -1.20 0.91", "N 1.81 -1.05 -1.36 0.07", "N -1.81 -1.05 -1.36 0.07", "N 0.00 2.10 -1.36 0.07", "Al 1.77 -1.04 1.95 0.03", "Al -1.78 -1.03 1.95 0.03", "Al 0.00 2.05 1.95 0.03", "N 0.00 0.00 -3.65 0.06"]}, "spin_on_all_atoms_by_element": {"HSE06": {"Al": 0.51, "Hf": 0.91, "N": 0.41, "S": 0.18}, "DD-PBE0": {"Al": 0.51, "Hf": 0.9, "N": 0.41, "S": 0.18}, "r²SCAN": {"Al": 0.49, "Hf": 0.89, "N": 0.43, "S": 0.18}, "PBEsol": {"Al": 0.57, "Hf": 0.8, "N": 0.46, "S": 0.18}, "PBEsol on the mesh": {"Al": 0.57, "Hf": 0.8, "N": 0.45, "S": 0.17}}, "isotopes": {"¹⁷⁷Hf": {"I": "7/2", "γ/2π_MHz/T": 1.728, "Q_barn": 3.37, "natural_abundance_percent": 18.6, "tests_on_radicals": {"with pure d spin": "none", "with s-like spin": {"all_electron_a_in_HSE06_MHz": 511, "VASP's_error_percent": {"HSE06": 10, "r²SCAN": 10, "PBEsol": 12}}, "VASP's_error_in_b_in_HSE06_percent": -7}}, "³³S": {"I": "3/2", "γ/2π_MHz/T": 3.272, "Q_barn": -0.0678, "natural_abundance_percent": 0.76, "tests_on_radicals": {"with s-like spin": {"all_electron_a_in_HSE06_MHz": 230, "VASP's_error_percent": {"HSE06": 1, "r²SCAN": -3, "PBEsol": 3}}, "with pure p spin": {"all_electron_a_in_HSE06_MHz": 34.3, "VASP's_error_percent": {"HSE06": -1, "r²SCAN": -18, "PBEsol": 18}}, "VASP's_error_in_b_in_HSE06_percent": 0}}, "²⁷Al": {"I": "5/2", "γ/2π_MHz/T": 11.103, "Q_barn": 0.1466, "natural_abundance_percent": 100.0, "tests_on_radicals": {"with s-like spin": {"all_electron_a_in_HSE06_MHz": 640, "VASP's_error_percent": {"HSE06": -1, "r²SCAN": -5, "PBEsol": 0}}, "with pure p spin": {"all_electron_a_in_HSE06_MHz": -118, "VASP's_error_percent": {"HSE06": 4, "r²SCAN": 11, "PBEsol": -4}}, "VASP's_error_in_b_in_HSE06_percent": 0}}, "¹⁴N": {"I": "1", "γ/2π_MHz/T": 3.078, "Q_barn": 0.02044, "natural_abundance_percent": 99.632, "tests_on_radicals": {"with s-like spin": {"all_electron_a_in_HSE06_MHz": 127, "VASP's_error_percent": {"HSE06": 2, "r²SCAN": 13, "PBEsol": 5}}, "with pure p spin": {"all_electron_a_in_HSE06_MHz": 26.2, "VASP's_error_percent": {"HSE06": 6, "r²SCAN": 67, "PBEsol": 22}}, "VASP's_error_in_b_in_HSE06_percent": 3}}}, "about_the_shells": "No symmetry was imposed on the runs. The approximate point group has those of the crystal's operations that keep the nearby atoms within 0.07 Å (0.2 Å in a flexible network, if its bonds match), and the main spins and their couplings within 15%, in HSE06 or on a mesh if one was run. Spins and tensors are averaged over it, since the supercell and its k-point often have less symmetry than the defect. Where they split like nuclei by more than that, the group found is too low. A shell is the nuclei of one element that lie about as far from the defect's middle and whose principal values match within about 5% of the largest, by symmetry or by chance. Its values are their mean, and its place, neighbours and axis are those of one of them. Only the defect's own atoms, those with the most spin and the most strongly coupled are given, and none that lies nearly as close to the defect's image in the next cell. The values are for one frozen structure, whose spin can be gathered on fewer atoms than ESR finds. A real centre that hops or tunnels between like distortions shows their average, and one on another of the host's sites may differ.", "approximate_point_group": "C3v", "shells": [{"nucleus": "¹⁷⁷Hf", "count": 1, "role": "the defect's own and the one with the most spin in HSE06", "place_Å": "0.00 0.00 -1.20", "neighbours": "4 N at 2.10 to 2.45 Å and 1 S at 2.40 Å", "spin_on_each_atom": {"HSE06": 0.907, "DD-PBE0": 0.901, "r²SCAN": 0.892, "PBEsol": 0.801, "PBEsol on the mesh": 0.8}, "spin_in_its_sphere_in_HSE06": {"s": 0.004, "p": 0.005, "d": 0.738}, "isotropic_a_MHz": {"HSE06": -41.2, "DD-PBE0": -39.2, "r²SCAN": -36.7}, "axial_b_MHz": {"HSE06": 4.36, "DD-PBE0": 4.43, "r²SCAN": 3.56, "PBEsol": 4.35, "PBEsol on the mesh": 4.36}, "principal_values_in_HSE06_MHz": [-45.6, -45.6, -32.5], "axis_of_b_in_HSE06": "0.00 0.00 1.00"}, {"nucleus": "³³S", "count": 1, "role": "the defect's own", "place_Å": "0.00 0.00 1.20", "from_the_nearest_atom_with_the_most_spin_Å": 2.4, "neighbours": "3 Al at 2.19 Å and 1 Hf at 2.40 Å", "spin_on_each_atom": {"HSE06": 0.176, "DD-PBE0": 0.176, "r²SCAN": 0.181, "PBEsol": 0.175, "PBEsol on the mesh": 0.174}, "spin_in_its_sphere_in_HSE06": {"s": -0.006, "p": -0.022, "d": 0.054}, "isotropic_a_MHz": {"HSE06": -13.8, "DD-PBE0": -13.7, "r²SCAN": -14.0, "PBEsol": -9.74, "PBEsol on the mesh": -9.57}, "axial_b_MHz": {"HSE06": -0.61, "DD-PBE0": -0.61, "r²SCAN": -0.66, "PBEsol": -0.46, "PBEsol on the mesh": -0.46}, "principal_values_in_HSE06_MHz": [-15.0, -13.2, -13.2], "axis_of_b_in_HSE06": "0.00 0.00 1.00", "quadrupole_coupling_eQVzz/h_MHz": {"HSE06": 2.62, "DD-PBE0": 2.61, "r²SCAN": 2.35, "PBEsol": 2.23, "PBEsol on the mesh": 2.38}, "η_in_HSE06": 0.0}, {"nucleus": "²⁷Al", "count": 3, "place_Å": "1.77 -1.04 1.95", "from_the_nearest_atom_with_the_most_spin_Å": 3.76, "neighbours": "3 N at 1.85 to 1.87 Å and 1 S at 2.19 Å", "spin_on_each_atom": {"HSE06": 0.033, "DD-PBE0": 0.033, "r²SCAN": 0.034, "PBEsol": 0.034, "PBEsol on the mesh": 0.034}, "spin_in_its_sphere_in_HSE06": {"s": 0.005, "p": 0.01, "d": 0.002}, "isotropic_a_MHz": {"HSE06": 25.2, "DD-PBE0": 25.4, "r²SCAN": 28.5, "PBEsol": 24.7, "PBEsol on the mesh": 22.6}, "axial_b_MHz": {"HSE06": 1.96, "DD-PBE0": 1.97, "r²SCAN": 2.11, "PBEsol": 1.89, "PBEsol on the mesh": 1.88}, "principal_values_in_HSE06_MHz": [29.1, 23.4, 23.1], "axis_of_b_in_HSE06": "0.85 -0.49 0.16", "quadrupole_coupling_eQVzz/h_MHz": {"HSE06": 9.16, "DD-PBE0": 9.15, "r²SCAN": 8.59, "PBEsol": 8.91, "PBEsol on the mesh": 8.88}, "η_in_HSE06": 0.27}, {"nucleus": "²⁷Al", "count": 3, "place_Å": "-1.65 -0.96 -3.22", "from_the_nearest_atom_with_the_most_spin_Å": 2.78, "neighbours": "4 N at 1.86 to 1.96 Å", "spin_on_each_atom": {"HSE06": 0.044, "DD-PBE0": 0.045, "r²SCAN": 0.04, "PBEsol": 0.048, "PBEsol on the mesh": 0.048}, "spin_in_its_sphere_in_HSE06": {"s": 0.001, "p": 0.002, "d": 0.011}, "isotropic_a_MHz": {"HSE06": 4.6, "DD-PBE0": 4.85, "r²SCAN": 5.33, "PBEsol": 8.14, "PBEsol on the mesh": 7.17}, "axial_b_MHz": {"HSE06": 0.44, "DD-PBE0": 0.44, "r²SCAN": 0.38, "PBEsol": 0.49, "PBEsol on the mesh": 0.49}, "principal_values_in_HSE06_MHz": [5.48, 4.33, 4.0], "axis_of_b_in_HSE06": "0.80 0.46 0.38", "quadrupole_coupling_eQVzz/h_MHz": {"HSE06": -4.37, "DD-PBE0": -4.37, "r²SCAN": -4.21, "PBEsol": -4.3, "PBEsol on the mesh": -4.26}, "η_in_HSE06": 0.75}, {"nucleus": "²⁷Al", "count": 6, "place_Å": "1.56 2.74 -0.63", "from_the_nearest_atom_with_the_most_spin_Å": 3.2, "neighbours": "4 N at 1.84 to 1.91 Å", "spin_on_each_atom": {"HSE06": 0.031, "DD-PBE0": 0.031, "r²SCAN": 0.031, "PBEsol": 0.033, "PBEsol on the mesh": 0.033}, "spin_in_its_sphere_in_HSE06": {"s": 0.001, "p": 0.003, "d": 0.004}, "isotropic_a_MHz": {"HSE06": 2.4, "DD-PBE0": 2.42, "r²SCAN": 2.97, "PBEsol": 3.81, "PBEsol on the mesh": 3.83}, "axial_b_MHz": {"HSE06": -0.62, "DD-PBE0": -0.62, "r²SCAN": -0.61, "PBEsol": -0.65, "PBEsol on the mesh": -0.67}, "principal_values_in_HSE06_MHz": [3.59, 2.45, 1.16], "quadrupole_coupling_eQVzz/h_MHz": {"HSE06": -3.5, "DD-PBE0": -3.49, "r²SCAN": -3.33, "PBEsol": -3.28, "PBEsol on the mesh": -3.26}, "η_in_HSE06": 0.9}, {"nucleus": "¹⁴N", "count": 3, "place_Å": "-1.81 -1.05 -1.36", "from_the_nearest_atom_with_the_most_spin_Å": 2.1, "neighbours": "3 Al at 1.84 to 1.86 Å and 1 Hf at 2.10 Å", "spin_on_each_atom": {"HSE06": 0.067, "DD-PBE0": 0.067, "r²SCAN": 0.068, "PBEsol": 0.068, "PBEsol on the mesh": 0.067}, "spin_in_its_sphere_in_HSE06": {"s": -0.001, "p": 0.006}, "isotropic_a_MHz": {"HSE06": -1.36, "DD-PBE0": -1.34, "r²SCAN": 0.0, "PBEsol": -1.21, "PBEsol on the mesh": -1.16}, "core's_part_of_a_in_HSE06_MHz": -0.34, "axial_b_MHz": {"HSE06": 1.15, "DD-PBE0": 1.15, "r²SCAN": 1.11, "PBEsol": 1.09, "PBEsol on the mesh": 1.06}, "principal_values_in_HSE06_MHz": [-2.64, -2.39, 0.94], "axis_of_b_in_HSE06": "-0.17 -0.10 0.98", "quadrupole_coupling_eQVzz/h_MHz": {"HSE06": -0.96, "DD-PBE0": -0.97, "r²SCAN": -0.94, "PBEsol": -0.88, "PBEsol on the mesh": -0.9}, "η_in_HSE06": 0.31}, {"nucleus": "¹⁴N", "count": 1, "place_Å": "0.00 0.00 -3.65", "from_the_nearest_atom_with_the_most_spin_Å": 2.45, "neighbours": "4 Al at 1.93 to 1.96 Å and 1 Hf at 2.45 Å", "spin_on_each_atom": {"HSE06": 0.057, "DD-PBE0": 0.057, "r²SCAN": 0.056, "PBEsol": 0.061, "PBEsol on the mesh": 0.062}, "spin_in_its_sphere_in_HSE06": {"s": -0.001, "p": 0.006}, "isotropic_a_MHz": {"HSE06": -1.37, "DD-PBE0": -1.35, "r²SCAN": -0.09, "PBEsol": -1.15, "PBEsol on the mesh": -1.08}, "core's_part_of_a_in_HSE06_MHz": -0.35, "axial_b_MHz": {"HSE06": -0.56, "DD-PBE0": -0.56, "r²SCAN": -0.48, "PBEsol": -0.49, "PBEsol on the mesh": -0.49}, "principal_values_in_HSE06_MHz": [-2.49, -0.8, -0.8], "axis_of_b_in_HSE06": "0.00 0.00 1.00", "quadrupole_coupling_eQVzz/h_MHz": {"HSE06": 0.5, "DD-PBE0": 0.5, "r²SCAN": 0.47, "PBEsol": 0.5, "PBEsol on the mesh": 0.48}, "η_in_HSE06": 0.0}, {"nucleus": "²⁷Al", "count": 1, "place_Å": "0.00 0.00 -5.59", "from_the_nearest_atom_with_the_most_spin_Å": 4.39, "neighbours": "4 N at 1.89 to 1.93 Å", "spin_on_each_atom": {"HSE06": 0.009, "DD-PBE0": 0.009, "r²SCAN": 0.009, "PBEsol": 0.012, "PBEsol on the mesh": 0.013}, "spin_in_its_sphere_in_HSE06": {"d": 0.002}, "isotropic_a_MHz": {"HSE06": -2.08, "DD-PBE0": -2.05, "r²SCAN": -1.47, "PBEsol": -1.15, "PBEsol on the mesh": -1.15}, "axial_b_MHz": {"HSE06": -0.12, "DD-PBE0": -0.12, "r²SCAN": -0.08, "PBEsol": -0.14, "PBEsol on the mesh": -0.15}, "principal_values_in_HSE06_MHz": [-2.33, -1.96, -1.96], "axis_of_b_in_HSE06": "0.00 0.00 1.00", "quadrupole_coupling_eQVzz/h_MHz": {"HSE06": 4.29, "DD-PBE0": 4.3, "r²SCAN": 4.22, "PBEsol": 4.34, "PBEsol on the mesh": 4.31}, "η_in_HSE06": 0.0}], "agreement_between_methods": {"about": "Each is against HSE06. The overlap is 1 − Σ|s − s′|/Σ(|s| + |s′|) over all atoms, and is 1 where their spins are the same. The counts and the mean are over the shells above that have a principal value of 5 MHz or more in HSE06, and the mean is of the changes' sizes, in the principal value whose axis lies nearest to that of HSE06's largest. DD-PBE0 has nearly HSE06's share of exact exchange in this host, so their agreement is little test.", "DD-PBE0": {"overlap_of_the_atoms'_spins": 1.0, "shells_with_the_same_sign_of_a": "4 of 4", "same_strongest_shell": true, "mean_change_in_the_largest_principal_value_percent": 3}, "r²SCAN": {"overlap_of_the_atoms'_spins": 0.98, "shells_with_the_same_sign_of_a": "4 of 4", "same_strongest_shell": true, "mean_change_in_the_largest_principal_value_percent": 9}, "PBEsol": {"overlap_of_the_atoms'_spins": 0.95, "shells_with_the_same_sign_of_a": "4 of 4", "same_strongest_shell": false, "mean_change_in_the_largest_principal_value_percent": 36}}, "host_crystal": {"space_group": "P6_3mc", "primitive_cell_Å": ["3.1071 0.0000 0.0000", "-1.5536 2.6908 0.0000", "0.0000 0.0000 4.9789"], "supercell_matrix": [[-4, 0, 0], [1, -2, 2], [2, 5, 0]], "nearest_image_Å": 12.4}, "run_times": ["a rough start in PBEsol or PBEsol+U, an HSE06 relaxation, and the couplings in HSE06 and then in the three other methods, and in PBEsol on a mesh, in VASP (160 atoms): 2,781 s on 16 vCPUs (AMD EPYC).", "a rough start in PBEsol or PBEsol+U and an HSE06 relaxation of the other state, in VASP (160 atoms): 1,584 s on 16 vCPUs (AMD EPYC)."]}